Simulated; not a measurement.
{"formula": "LaBiOTe2", "space_group": "P4/nmm", "property": "band gap under pressure", "method": {"name": "r²SCAN+rVV10, from cells of slightly less and more volume with the shape and atoms relaxed, at 0 K", "program": "dft", "known_error": "In our tests of r²SCAN on nine mostly stiff crystals without moments, the gap's dE/d ln V was on average 1.0 eV from the measured one and its dE/dP 7 meV per GPa, though a soft crystal's error per GPa can be many times that."}, "notes": ["Its molecules, chains or layers are only weakly bound to one another, so the modulus, and any slope per GPa, is rough.", "The remaining notes are on the crystal's structure and ground state.", "The ground state's two gaps alone don't show whether spin–orbit coupling has inverted the bands.", "Without spin–orbit coupling, the gap in r²SCAN+rVV10 of a compound of Pb, Bi or Po can be far wider than the real one, as it is in PbTe and Bi₂Te₃.", "With spin–orbit coupling a gap in r²SCAN+rVV10 is usually too narrow, unless the bands are inverted, so it needn't be nearer the real one than the gap without."], "caution": "Some of these results are doubtful; see the notes after them.", "structure": {"origin_choice": 2, "cell": {"a": 4.283, "c": 15.827}, "sites": [["La", "2c", 0.25, 0.25, 0.0721], ["Bi", "2c", 0.25, 0.25, 0.6375], ["O", "2a", 0.75, 0.25, 0], ["Te", "2c", 0.25, 0.25, 0.4049], ["Te", "2c", 0.25, 0.25, 0.8173]], "relaxed_in": "r²SCAN+rVV10", "starting_structure": "a calculated one from the Alexandria database"}, "values": {"gap_slope_with_pressure_meV_per_GPa": -41.2, "gap_slope_with_log_volume_eV": 2.11, "least_direct_gap_slope_with_log_volume_eV": 1.57, "hydrostatic_bulk_modulus_GPa": 51.3}, "ground_state": {"method": "r²SCAN+rVV10", "program": "dft", "energy_above_hull_meV_per_atom": 66, "band_gap_eV": 0.68, "band_gap_with_spin_orbit_eV": 0.16, "magnetic_order": "none"}, "notes_on_the_results": {"notes": ["With 2% less and more volume (steps of 0.02 in ln V), and the shape and atoms relaxed, the pressure changes by +1.10 and −0.96 GPa, which is a bulk modulus of 51.3 GPa. Each 1% of volume changes a by 0.20% and c by 0.60%.", "The r²SCAN+rVV10 gap changes by −45 meV when squeezed and by +40 meV when stretched, so dE/d ln V is 2.11 eV and dE/dP is −41.2 meV per GPa.", "The least direct gap changes by −35 meV when squeezed and by +28 meV when stretched, so its dE/d ln V is 1.57 eV and its dE/dP is −30.6 meV per GPa.", "Spin–orbit coupling more than halves the gap in r²SCAN+rVV10, so these values, which leave it out, may be far off."]}, "run_times": {"this_property": ["r²SCAN+rVV10 relaxation in a fixed cell, 7 runs (10 atoms, 144 k-points): from 9 s (3 steps) to 26 s (4 steps) on 16 vCPUs, summing to 1.7 min.", "r²SCAN+rVV10 single point with band energies, 3 runs (10 atoms, bands at 29 k-points): from 15 s (72 k-points) to 16 s (100 k-points) on 4 vCPUs (Intel Xeon), summing to 46 s.", "Together these used 31 vCPU-minutes."]}}